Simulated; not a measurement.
{"formula": "MnTa2NbS8", "space_group": "Pmm2", "property": "relaxed structure and formation energy", "method": {"name": "r²SCAN+rVV10", "program": "dft", "known_error": "On layered crystals in our tests, it missed measured formation enthalpies by 0.08 eV per atom and volumes by 1.9% on average. Its competing phases and elements may have used any of our builds. Put on one zero, their energies agreed within 0.13 meV per atom in nine of ten, but about one magnetic run in fifty ended in another state."}, "notes": ["A learned potential took the relaxation's first steps, and DFT finished it. No distortion of lower symmetry was looked for, except any that an order of spins or orbitals brings, so the crystal may be unstable against one.", "The values with spin–orbit coupling rest on a further run, with no atom moved and the spins started along c. All the others leave it out.", "The hull is built from a list of measured and predicted phases of these elements, in the same method. Most of those were relaxed by a learned potential and then loosely by DFT, which in a few left the potential's cell as it was.", "In our tests the cohesive energies of 22 transition metals missed by 0.4 eV per atom on average, and a compound carries its elements' errors in proportion.", "The states at the Fermi level are averaged over about 0.1 eV.", "A label such as Ta1 counts that element's sites, in the structure's order.", "Our list of phases has no other structure of this formula, so none was compared.", "Without a U, r²SCAN+rVV10 can turn an insulating sulfide or selenide with moments into a metal, as r²SCAN did GaV₄S₈ in our tests, though most such metals had no gap in HSE06 either.", "r²SCAN+rVV10 can give a metal moments that are too large, or that the real one lacks, and can choose the wrong order."], "caution": "Some of these results are doubtful; see the notes after them.", "values": {"formation_energy_eV_per_atom": -1.059, "energy_above_hull_meV_per_atom": 69, "cohesive_energy_eV_per_atom": 5.35, "band_gap_eV": 0.0, "states_at_fermi_level_per_eV_per_atom": 0.42, "unenhanced_sommerfeld_coefficient_mJ_per_K2_per_mol_of_atoms": 0.98, "density_g_per_cm3": 5.55, "volume_Å3_per_atom": 19.12, "magnetic_order": "antiferromagnetic", "kind_of_order_is_decided_in_this_method": false, "net_moment_μB_per_formula_unit": 0.0, "formation_energy_with_spin_orbit_eV_per_atom": -1.057, "band_gap_with_spin_orbit_eV": 0.0, "states_at_fermi_level_with_spin_orbit_per_eV_per_atom": 0.45, "dimensions_of_bonding": 2, "is_polar": true, "nearest_neighbours_Å": {"Mn–S": 2.36, "Ta–S": 2.43, "Nb–S": 2.46}, "neighbours": {"Mn": "6 S (4 at 2.36 and 2 at 2.41 Å), 4 Ta (2 at 3.22 and 2 at 3.36 Å) and 2 Mn at 3.30 Å [MnS₆ trigonal prism]", "Ta1": "6 S (2 at 2.43 and 4 at 2.46 Å), 4 Mn (2 at 3.22 and 2 at 3.36 Å) and 2 Ta at 3.30 Å [TaS₆ trigonal prism]", "Ta2": "6 S (2 at 2.44 and 4 at 2.47 Å), 4 Nb (2 at 3.21 and 2 at 3.36 Å) and 2 Ta at 3.30 Å [TaS₆ trigonal prism]", "Nb": "6 S (4 at 2.46 and 2 at 2.48 Å), 4 Ta (2 at 3.21 and 2 at 3.36 Å) and 2 Nb at 3.30 Å [NbS₆ trigonal prism]", "S1": "1 Mn at 2.41 Å and 2 Ta at 2.46 Å", "S2": "2 Ta at 2.47 Å and 1 Nb at 2.48 Å", "S3": "2 Mn at 2.36 Å and 1 Ta at 2.43 Å", "S4": "1 Ta at 2.44 Å and 2 Nb at 2.46 Å"}, "lowest_mixture_of_other_formulas": [{"formula": "TaS3", "space_group": "P2_1/m", "share_of_atoms": 0.333, "formation_energy_eV_per_atom": -0.964, "structure_is_from": "the Materials Project"}, {"formula": "MnNb4S8", "space_group": "P6_3/mmc", "share_of_atoms": 0.271, "formation_energy_eV_per_atom": -1.325, "structure_is_from": "the Materials Project"}, {"formula": "MnTa4S8", "space_group": "P6_3/mmc", "share_of_atoms": 0.271, "formation_energy_eV_per_atom": -1.285, "structure_is_from": "the Materials Project"}, {"formula": "MnS2", "space_group": "P-3m1", "share_of_atoms": 0.125, "formation_energy_eV_per_atom": -0.8, "structure_is_by_analogy": true}], "energy_above_that_mixture_meV_per_atom": 69}, "structure": {"cell": {"a": 3.304, "b": 12.213, "c": 5.684}, "sites": [["Mn", "1a", 0, 0, 0], ["Ta", "1c", 0.5, 0, 0.5139], ["Ta", "1d", 0.5, 0.5, 0.8258], ["Nb", "1b", 0, 0.5, 0.3408], ["S", "2g", 0, 0.123, 0.3305], ["S", "2g", 0, 0.3737, 0.9999], ["S", "2h", 0.5, 0.12, 0.8547], ["S", "2h", 0.5, 0.3701, 0.5001]], "relaxed_in": "r²SCAN+rVV10", "before_relaxation": {"source": "a calculated one, made by putting other elements into a structure from the Materials Project or the Crystallography Open Database and relaxing it with the learned potential PET-OMat", "space_group": "Pmm2", "cell": {"a": 3.326, "b": 13.172, "c": 5.645}, "sites": [["Mn", "1a", 0, 0, 0], ["Ta", "1c", 0.5, 0, 0.4975], ["Ta", "1d", 0.5, 0.5, 0.8222], ["Nb", "1b", 0, 0.5, 0.3202], ["S", "2g", 0, 0.1154, 0.3184], ["S", "2g", 0, 0.38, 0.9833], ["S", "2h", 0.5, 0.1079, 0.8522], ["S", "2h", 0.5, 0.3799, 0.4895]]}}, "notes_on_the_results": {"notes": ["Through its 6 S, Mn shares edges with 2 Mn and 4 Ta. Through its 6 S, Ta1 shares edges with 4 Mn and 2 Ta. Through its 6 S, Ta2 shares edges with 2 Ta and 4 Nb. Through its 6 S, Nb shares edges with 4 Ta and 2 Nb.", "The strongest bonds, judged by their lengths, form layers, and the shortest contact between those is S–S at 3.57 Å.", "The formation energy is relative to antiferromagnetic δ-Mn (lower in r²SCAN+rVV10 than its usual form), bcc Ta, bcc Nb and orthorhombic S₈.", "The magnetic order is undecided, since the lowest states are too close to rank with confidence."]}, "run_times": {"relaxation_and_ground_state": ["r²SCAN+rVV10 single point, 2 runs (12 atoms): 16 s (216 k-points, light settings) and 23 s (40 k-points, spin-polarised) on 4 vCPUs (AMD EPYC).", "r²SCAN+rVV10 single point, 19 runs (spin-polarised, light settings): from 12 s (12 atoms, 180 k-points) to 59 s (48 atoms, 60 k-points) on 16 vCPUs (AMD EPYC), summing to 9.9 min.", "r²SCAN+rVV10 relaxation, 9 runs (spin-polarised): from 16 s (12 atoms, 160 k-points, 2 steps) to 2.0 min (24 atoms, 80 k-points, 9 steps) on 16 vCPUs (AMD EPYC), summing to 10 min.", "r²SCAN+rVV10 single point, 2 runs (24 atoms, 108 k-points, spin-polarised, light settings): 26 to 37 s each on 16 vCPUs (AMD EPYC).", "r²SCAN+rVV10 single point with band energies (24 atoms, 216 k-points, bands at 110 k-points, spin-polarised): 95 s on 16 vCPUs (AMD EPYC).", "r²SCAN+rVV10 single point with density of states (24 atoms, 75 k-points, 600-point k-mesh for the density of states, spin-polarised): 61 s on 16 vCPUs (AMD EPYC).", "r²SCAN+rVV10+SOC single point with density of states (24 atoms, 75 k-points, 600-point k-mesh for the density of states): 2.6 min on 16 vCPUs (AMD EPYC).", "Together these used 7.1 vCPU-hours."]}}